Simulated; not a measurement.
{"material": "amorphous Hf₀.₆Sr₀.₄O₁.₆ on 4H-SiC", "family": "amorphous insulators on GaN and silicon carbide", "design": {"channel": "4H-SiC", "host": "Hf", "guest": "Sr", "share": 0.4, "nitrogen": 0}, "what": "one cell of amorphous Hf₀.₆Sr₀.₄O₁.₆", "formula": "Hf24Sr16O64", "method": "Quenched from the melt with the learned potential PET-MAD, which also gave the vibrations, and relaxed with its cell in r²SCAN (our DFT code). The gap with vibrations is from one snapshot, so its difference from the gap at rest is noisy. A gap is at Γ. It passes over one filled level for every 20 anions, and up to as many empty ones that are spread over fewer than ten atoms. The optical permittivity is from r²SCAN in VASP.", "check_against_measurements": {"summary": "Barriers for holes were compared with 18 photoemission values from three groups, mostly of simple oxides on GaN. A change of insulator within one group's values was 0.63 eV off, against 1.03 eV for predicting no change, but among the metal oxides alone it was hardly better than predicting no change. Barriers for electrons failed the same check (1.6 eV off, no better than no change), and oxynitrides, the interface's own dipole and the other properties are unchecked.", "properties": {"barrier for holes": {"bar": "missed, with an error in a change of 0.63 eV, where 0.5 was allowed and predicting no change gives 1.03", "least_change_taken_as_resolved": "0.65 eV"}}, "failed": {"barrier for electrons": "an error in a change of 1.63 eV, against a bar of 0.50 and 1.60 for predicting no change"}}, "known_limit": "Against 12 measured cases on GaN and SiC, ten of this method's conduction edges were within about 0.8 eV, as often high as low. MgO's was about 3 eV too low, and that of an oxide of Al and Ti 1.5 eV too high. So a change in the barrier for electrons between insulators was no better than predicting none.", "caveats": ["By our own rule, a cell is partly crystallised if its cations' strongest Bragg peak is over half a perfect crystal's. Glassy ones have 0.15 to 0.4 of it, and some lie between.", "The hybrid's gaps of these glasses can miss those of real films by about 2 eV either way. Silica's is 9.9 eV against a measured 8.9 (Afanas'ev and Stesmans, 2000), and MgO's barriers on GaN are 2.3 eV for holes and 0.1 for electrons, against a measured 1.2 and 2.8 (Supardan and colleagues, 2019)."], "quench_ps": 13.8, "partly_crystallised": false, "density_g_cm3": 6.651, "optical_permittivity_zz": 3.404, "gap_ev": {"r2scan": 3.78, "hse06": 4.727, "dielectric_dependent_pbe0": 5.84, "dielectric_dependent_pbe0_with_vibrations": 5.631}, "cations": {"Hf": {"anions_around": 5.833, "median_bond_angstrom": 2.088}, "Sr": {"anions_around": 5.812, "median_bond_angstrom": 2.558}}, "largest_force_left_ev_angstrom": 0.03, "structure_from_learned_potential": {"lattice_angstrom": [[11.869, 0.0, 0.0], [0.0, 11.869, 0.0], [0.0, 0.0, 11.869]], "sites_fractional": [["Hf", 0.0254, 0.3095, 0.6532], ["O", 0.5372, 0.6861, 0.5884], ["O", 0.6641, 0.3362, 0.2104], ["Hf", 0.9602, 0.4172, 0.9227], ["Sr", 0.1966, 0.1871, 0.9747], ["O", 0.7734, 0.5683, 0.2214], ["O", 0.8219, 0.7137, 0.4001], ["Sr", 0.6094, 0.6916, 0.1542], ["O", 0.7262, 0.3249, 0.7168], ["O", 0.8497, 0.5135, 0.8251], ["O", 0.2455, 0.9392, 0.7873], ["Sr", 0.512, 0.2648, 0.0614], ["O", 0.1119, 0.321, 0.2788], ["O", 0.814, 0.3359, 0.9653], ["Sr", 0.2403, 0.7074, 0.2154], ["Hf", 0.0177, 0.0612, 0.5367], ["Sr", 0.2125, 0.4648, 0.4388], ["O", 0.6305, 0.5386, 0.7593], ["Hf", 0.6056, 0.716, 0.7499], ["Hf", 0.1272, 0.8687, 0.7003], ["O", 0.3457, 0.1568, 0.098], ["Hf", 0.5731, 0.2045, 0.737], ["Hf", 0.7062, 0.1925, 0.2933], ["O", 0.8789, 0.9797, 0.4963], ["O", 0.5562, 0.3229, 0.8689], ["O", 0.0624, 0.0974, 0.3706], ["O", 0.0859, 0.5243, 0.8544], ["Sr", 0.2672, 0.1843, 0.2831], ["O", 0.5858, 0.8927, 0.7322], ["O", 0.2162, 0.5196, 0.1233], ["O", 0.9411, 0.5285, 0.0582], ["O", 0.3059, 0.3552, 0.9077], ["Hf", 0.3681, 0.6996, 0.5752], ["Hf", 0.4055, 0.7435, 0.9353], ["O", 0.6566, 0.4944, 0.02], ["Sr", 0.8348, 0.1492, 0.8462], ["O", 0.6389, 0.2366, 0.4437], ["O", 0.56, 0.7013, 0.9203], ["Sr", 0.3307, 0.2024, 0.5635], ["Hf", 0.0823, 0.6008, 0.697], ["O", 0.8891, 0.3864, 0.5777], ["Hf", 0.7937, 0.5272, 0.656], ["Hf", 0.6884, 0.4248, 0.8717], ["Sr", 0.9059, 0.7152, 0.9243], ["Sr", 0.4217, 0.461, 0.7574], ["O", 0.6892, 0.1223, 0.638], ["Hf", 0.4122, 0.933, 0.7401], ["O", 0.3937, 0.7604, 0.0996], ["O", 0.1256, 0.4455, 0.6288], ["Sr", 0.9291, 0.7059, 0.2165], ["Hf", 0.7736, 0.2483, 0.5569], ["Hf", 0.8076, 0.8869, 0.3744], ["Hf", 0.7306, 0.9945, 0.1379], ["O", 0.7413, 0.8037, 0.8458], ["O", 0.563, 0.6405, 0.3469], ["O", 0.7762, 0.8451, 0.2034], ["O", 0.2372, 0.9243, 0.2664], ["O", 0.0332, 0.75, 0.7788], ["O", 0.6766, 0.8531, 0.4842], ["O", 0.6041, 0.8997, 0.0692], ["O", 0.3448, 0.3263, 0.4038], ["O", 0.0923, 0.3625, 0.0206], ["O", 0.074, 0.8193, 0.1119], ["O", 0.1489, 0.9407, 0.5377], ["O", 0.3813, 0.8859, 0.5757], ["O", 0.4136, 0.7461, 0.7504], ["O", 0.9444, 0.5954, 0.6108], ["Sr", 0.5163, 0.4214, 0.4552], ["O", 0.0032, 0.286, 0.8169], ["O", 0.3722, 0.0518, 0.4141], ["Sr", 0.8047, 0.8885, 0.6597], ["Sr", 0.5653, 0.0195, 0.4986], ["O", 0.0002, 0.9753, 0.6958], ["O", 0.6247, 0.0958, 0.8656], ["O", 0.1949, 0.712, 0.6337], ["O", 0.3582, 0.5358, 0.5659], ["O", 0.0725, 0.1095, 0.1445], ["O", 0.4448, 0.9156, 0.911], ["O", 0.8537, 0.2318, 0.3936], ["O", 0.6068, 0.1153, 0.1633], ["O", 0.3187, 0.6014, 0.9], ["O", 0.7018, 0.0196, 0.3302], ["Hf", 0.9776, 0.2029, 0.265], ["Hf", 0.7744, 0.4362, 0.1312], ["O", 0.7083, 0.5105, 0.5095], ["O", 0.746, 0.6907, 0.6486], ["O", 0.4843, 0.311, 0.6398], ["O", 0.9126, 0.1739, 0.6237], ["Hf", 0.0804, 0.9511, 0.2108], ["O", 0.1268, 0.1979, 0.5854], ["Hf", 0.2209, 0.482, 0.9595], ["Hf", 0.663, 0.681, 0.4675], ["Sr", 0.4256, 0.9737, 0.1278], ["Hf", 0.0661, 0.4477, 0.1782], ["O", 0.7873, 0.9934, 0.9785], ["O", 0.8403, 0.1288, 0.1911], ["O", 0.973, 0.8837, 0.3129], ["O", 0.309, 0.7465, 0.4176], ["Hf", 0.6366, 0.9301, 0.9055], ["O", 0.0625, 0.5642, 0.2983], ["O", 0.4485, 0.0903, 0.6933], ["Sr", 0.8824, 0.5017, 0.397], ["Hf", 0.2808, 0.9149, 0.4359], ["O", 0.9131, 0.3622, 0.2101]]}, "structure_after_r2scan": {"lattice_angstrom": [[11.967, -0.06, -0.024], [-0.06, 11.752, -0.154], [-0.024, -0.154, 11.914]], "sites_fractional": [["Hf", 0.0197, 0.3111, 0.654], ["O", 0.5343, 0.6854, 0.5863], ["O", 0.6694, 0.3326, 0.2048], ["Hf", 0.9646, 0.4237, 0.922], ["Sr", 0.1982, 0.1789, 0.9752], ["O", 0.776, 0.5651, 0.2214], ["O", 0.8176, 0.7101, 0.3967], ["Sr", 0.6169, 0.6839, 0.1477], ["O", 0.7254, 0.3108, 0.7212], ["O", 0.8551, 0.5013, 0.8144], ["O", 0.2414, 0.9492, 0.7876], ["Sr", 0.5168, 0.2583, 0.056], ["O", 0.1125, 0.3195, 0.2839], ["O", 0.8174, 0.3371, 0.9639], ["Sr", 0.2546, 0.6964, 0.2226], ["Hf", 0.0164, 0.0582, 0.5365], ["Sr", 0.2077, 0.4622, 0.4443], ["O", 0.6388, 0.5411, 0.7573], ["Hf", 0.6068, 0.7179, 0.746], ["Hf", 0.1261, 0.8708, 0.7004], ["O", 0.3479, 0.1542, 0.0996], ["Hf", 0.5751, 0.2035, 0.7365], ["Hf", 0.7082, 0.1935, 0.2918], ["O", 0.8779, 0.9776, 0.4922], ["O", 0.5589, 0.3268, 0.8671], ["O", 0.0586, 0.091, 0.3705], ["O", 0.0943, 0.5232, 0.8586], ["Sr", 0.2668, 0.1835, 0.2838], ["O", 0.5777, 0.8941, 0.733], ["O", 0.2217, 0.5127, 0.1258], ["O", 0.9456, 0.519, 0.0672], ["O", 0.3062, 0.3459, 0.904], ["Hf", 0.3653, 0.6967, 0.5799], ["Hf", 0.4078, 0.7418, 0.9343], ["O", 0.6652, 0.4974, 0.0185], ["Sr", 0.8364, 0.1561, 0.8492], ["O", 0.6387, 0.2356, 0.4411], ["O", 0.5621, 0.7063, 0.916], ["Sr", 0.3264, 0.2004, 0.5687], ["Hf", 0.08, 0.6056, 0.7062], ["O", 0.8833, 0.3876, 0.5803], ["Hf", 0.7969, 0.5391, 0.6541], ["Hf", 0.6952, 0.4265, 0.8687], ["Sr", 0.9199, 0.8254, 0.9349], ["Sr", 0.4246, 0.4583, 0.7618], ["O", 0.6836, 0.1137, 0.63], ["Hf", 0.4075, 0.9348, 0.7428], ["O", 0.3959, 0.7595, 0.0985], ["O", 0.1178, 0.4486, 0.6315], ["Sr", 0.9318, 0.6983, 0.2066], ["Hf", 0.7721, 0.2447, 0.5572], ["Hf", 0.8087, 0.8807, 0.3698], ["Hf", 0.731, 0.9917, 0.1395], ["O", 0.7392, 0.8143, 0.8383], ["O", 0.5611, 0.6402, 0.341], ["O", 0.7808, 0.8405, 0.1956], ["O", 0.2302, 0.9104, 0.2687], ["O", 0.0451, 0.7564, 0.7932], ["O", 0.6726, 0.8548, 0.4768], ["O", 0.6056, 0.8987, 0.0671], ["O", 0.3415, 0.3227, 0.4112], ["O", 0.0946, 0.3581, 0.0192], ["O", 0.0521, 0.837, 0.0959], ["O", 0.1453, 0.9388, 0.5376], ["O", 0.3744, 0.8857, 0.579], ["O", 0.4078, 0.745, 0.7519], ["O", 0.9462, 0.6063, 0.6142], ["Sr", 0.514, 0.4175, 0.4618], ["O", 0.0032, 0.2865, 0.8161], ["O", 0.3659, 0.0468, 0.4136], ["Sr", 0.7856, 0.9093, 0.6522], ["Sr", 0.5605, 0.0209, 0.4869], ["O", 0.9949, 0.9722, 0.6981], ["O", 0.6286, 0.0991, 0.8679], ["O", 0.1918, 0.7114, 0.6355], ["O", 0.3559, 0.5314, 0.5736], ["O", 0.0743, 0.1092, 0.1491], ["O", 0.4424, 0.918, 0.9132], ["O", 0.8538, 0.23, 0.3955], ["O", 0.6065, 0.1123, 0.1652], ["O", 0.3271, 0.5929, 0.9052], ["O", 0.7057, 0.0161, 0.3237], ["Hf", 0.9771, 0.2023, 0.2681], ["Hf", 0.7807, 0.4322, 0.1279], ["O", 0.7084, 0.5131, 0.5086], ["O", 0.7433, 0.7009, 0.6431], ["O", 0.4879, 0.308, 0.6391], ["O", 0.9089, 0.171, 0.6227], ["Hf", 0.077, 0.9511, 0.2158], ["O", 0.1216, 0.1993, 0.5836], ["Hf", 0.225, 0.4742, 0.9611], ["Hf", 0.6594, 0.6805, 0.4636], ["Sr", 0.428, 0.9715, 0.1308], ["Hf", 0.0698, 0.4427, 0.1784], ["O", 0.7927, 0.9912, 0.9785], ["O", 0.8414, 0.1284, 0.1891], ["O", 0.9736, 0.8745, 0.3134], ["O", 0.3081, 0.7387, 0.421], ["Hf", 0.6328, 0.932, 0.9046], ["O", 0.0661, 0.5653, 0.2965], ["O", 0.4446, 0.0918, 0.699], ["Sr", 0.8828, 0.5031, 0.396], ["Hf", 0.2764, 0.9085, 0.4382], ["O", 0.915, 0.3602, 0.2157]]}, "run_times": ["r²SCAN and HSE06 on the channel's crystal in our DFT code (8 atoms): 8 s on 16 vCPUs (Intel Xeon).", "melt, quench and vibrations of the glass with PET-MAD, 6 runs (104 atoms): 1,737 to 2,028 s each on 4 vCPUs (AMD EPYC).", "r²SCAN relaxation of the glass in our DFT code, 6 runs (104 atoms): 332 to 779 s each on 16 vCPUs (Intel Xeon).", "levels of the glass in our DFT code, once with HSE06 and twice with dielectric-dependent PBE0, 6 runs (104 atoms): 710 to 1,059 s each on 16 vCPUs (Intel Xeon).", "melt and quench of the insulator on the channel with PET-MAD, 10 runs (271 atoms): 1,146 to 1,581 s each on 16 vCPUs (AMD EPYC).", "r²SCAN relaxation of the stack in our DFT code, 10 runs (367 atoms): 189 to 1,115 s each on 16 vCPUs (Intel Xeon)."]}